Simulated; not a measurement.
{"material": "Ni on GaAs(001)", "family": "semiconductors under one contact", "design": {"semiconductor": "GaAs", "face": "(001)", "contact": "Ni"}, "name": "Ni on GaAs(001)", "semiconductor": "GaAs", "semiconductor_face": "(001)", "contact": "Ni", "contact_structure": "fcc", "contact_space_group": "Fm-3m", "spin": "collinear, started from parallel moments", "terminating_element": null, "segregated_element": null, "method": "Periodic cells of alternating semiconductor and contact, each with two interfaces and its own orientation of the contact, which takes the strain. The learned potential PET-MAD chose each cell's endings and arrangement. Our DFT code then relaxed all but the semiconductor's middle in r²SCAN (PAW, 480 eV). A barrier joins r²SCAN's Fermi level to the bulk's HSE06 band edges through the electrostatic potential in that middle, with spin–orbit coupling in the valence edge. It and the interface energy are means of the cell's two interfaces. The interface energy is against the bulk semiconductor and the strained contact, whose strain energy is r²SCAN's, at the chemical potentials given, which are in the middle of any range that is left free, and against the pure element for any added atoms. What any stress in that crystal adds to their difference is taken out. The comparison with measurements doesn't test that strain energy. The interface energy with no reservoir has each cell at the potentials that favour it least, of those that the two crystals allow. A relaxation has settled once its forces are under 0.12 eV/Å and the next step promises under 0.03 eV, or once they are under 0.35 eV/Å and two steps have gained under 0.03 eV.", "check_against_measurements": {"summary": "The calculated electron barriers were compared with 84 published values, for cleanly laid metals and a few silicides on 16 semiconductors, and their difference between two semiconductors under one contact was 0.42 eV off (root mean square), or 0.38 eV without two partly finished cases. Diamond, SiC, GaN and ZnO were then set aside, as their barriers had been 0.6 to 1.2 eV off in separate checks of changing the contact, and on the other eleven it was 0.30 eV off, against 0.58 eV for predicting none, with barriers that were 0.16 eV too low on average, and nearly 0.4 eV on ZnS, ZnTe and CdTe. The difference between two contacts on one III–V crystal was worse than predicting none, and so was that between two nitrides or other such compounds on Si or Ge. On Ge, counting a later comparison, six of the seven contacts that were calculated under 0.35 eV measure 0.49 to 0.60. The ordered alloys, InAs, GaSb, AlSb, AlP, BP, BAs, BeTe, CdSe, the polar faces of CdS, compound contacts on any of these but Si and Ge, hole barriers, interface energies and the effect of changing the face are unchecked.", "properties": {"electron barrier": {"bar": "missed, with an error in a change of 0.42 eV, against a bar of 0.40 and 1.50 for predicting no change, once two partly finished cases are counted", "least_change_taken_as_resolved": "0.45 eV"}}, "failed": {"a barrier's change between two contacts on one III–V crystal": "an error in a change of 0.22 eV, against a bar of 0.40 and 0.17 for predicting no change", "a barrier's change between two nitrides or other such compounds on Si or Ge": "an error in a change of 0.36 eV, against a bar of 0.40 and 0.26 for predicting no change"}}, "notes": ["arsenic's chemical potential is against its layers as r²SCAN relaxed them, which lie much further apart than in grey arsenic", "every interface is clean and at 0 K; the search lets the outer 3 to 4 Å of each crystal mix, which for a reactive metal can take up most or all of the contact, as that may be only 11 Å thick", "the search is short and can miss the lowest arrangement, and the barriers have no image lowering or band bending", "the k-mesh is shifted to leave out the zone's centre, so states at a band's very edge aren't sampled; a negative barrier means that the Fermi level lies in the band, and its size is rough", "VASP supplied the band edges' small steps from the k-mesh to the true extrema, and the spin–orbit shift"], "caution": "Some of these results are doubtful; see the notes after them.", "electron_barrier_eV": 0.71, "hole_barrier_eV": 0.52, "hse06_band_gap_eV": 1.23, "interface_energy_J_per_m2": 0.77, "interface_energy_with_no_reservoir_J_per_m2": 1.0, "values_are": "means over the cells", "cells_without_a_result": 0, "barrier_standard_error_eV": 0.07, "barrier_standard_error_is": "from the 0.14 eV by which such a contact's cells usually scatter", "chemical_potentials_against_the_elements_eV": {"Ga": -0.45, "As": -0.45, "Ni": 0.0}, "cells": [{"contact_face": "(100)", "contact_strains_percent": [1.1, 1.1], "area_angstrom2": 80.4, "formula": "As45Ga40Ni100", "electron_barrier_eV": 0.6, "hole_barrier_eV": 0.62, "interface_energy_J_per_m2": 0.84, "rough_electron_barriers_at_the_semiconductors_upper_and_lower_faces_from_the_field_in_its_middle_eV": [0.66, 0.55], "k_mesh": [4, 4, 1], "largest_force_eV_per_angstrom": 0.042, "relaxation_settled": true, "thickest_mixed_layer_angstrom": 1.8, "contact_atoms": 100, "contact_atoms_over_3.6_angstrom_from_the_semiconductors": 48, "structure_from_the_learned_potential": {"lattice_angstrom": [[4.01, 8.019, 0.0], [-8.019, 4.01, 0.0], [-1.899, 5.669, 36.587]], "species": ["Ni", "Ni", "Ni", "Ni", "Ni", "Ni", "Ni", "Ni", "Ni", "Ni", "Ni", "Ni", "Ni", "As", "As", "Ni", "Ni", "Ni", "Ni", "Ni", "Ni", "As", "Ni", "As", "As", "Ni", "Ni", "Ni", "Ni", "Ga", "Ga", "Ga", "Ga", "Ga", "As", "As", "As", "As", "As", "Ga", "Ga", "Ga", "Ga", "Ga", "As", "As", "As", "As", "As", "Ga", "Ga", "Ga", "Ga", "Ga", "As", "As", "As", "As", "As", "Ga", "Ga", "Ga", "Ga", "Ga", "As", "As", "As", "As", "As", "Ga", "Ga", "Ga", "Ga", "Ga", "As", "As", "As", "As", "As", "Ga", "Ga", "Ga", "Ga", "Ga", "As", "As", "As", "As", "As", "Ga", "Ga", "Ga", "Ga", "Ga", "As", "As", "As", "As", "As", "Ga", "Ga", "Ga", "Ga", "Ga", "As", "Ni", "Ni", "Ni", "Ni", "Ni", "As", "As", "Ni", "Ni", "Ni", "Ni", "Ni", "Ni", "As", "As", "Ni", "Ni", "Ni", "Ni", "Ni", "Ni", "Ni", "Ni", "Ni", "Ni", "Ni", "Ni", "Ni", "Ni", "Ni", "Ni", "Ni", "Ni", "Ni", "Ni", "Ni", "Ni", "Ni", "Ni", "Ni", "Ni", "Ni", "Ni", "Ni", "Ni", "Ni", "Ni", "Ni", "Ni", "Ni", "Ni", "Ni", "Ni", "Ni", "Ni", "Ni", "Ni", "Ni", "Ni", "Ni", "Ni", "Ni", "Ni", "Ni", "Ni", "Ni", "Ni", "Ni", "Ni", "Ni", "Ni", "Ni", "Ni", "Ni", "Ni", "Ni", "Ni", "Ni", "Ni", "Ni"], "cartesian_positions_angstrom": [[-1.758, 1.583, -14.16], [-4.62, 3.731, -14.148], [-2.704, 9.061, -14.183], [0.003, 6.864, -14.102], [0.312, 4.404, -14.098], [-5.268, 8.766, -14.11], [-2.461, 6.556, -14.07], [-3.05, 11.442, -14.088], [-4.888, 6.194, -14.062], [-0.2, 9.278, -14.1], [2.49, 7.152, -14.059], [0.662, 1.969, -14.028], [-2.149, 4.026, -13.67], [-3.82, 7.88, -12.63], [-0.404, 0.521, -12.514], [-1.616, 10.202, -12.369], [1.333, 5.801, -12.324], [-6.081, 4.801, -12.254], [-6.07, 7.244, -12.193], [-1.245, 5.993, -12.088], [-2.795, 1.86, -12.08], [-0.092, 7.99, -12.048], [-4.118, 10.148, -12.014], [-4.033, 3.725, -11.989], [-0.133, 3.992, -11.928], [-3.795, 5.917, -11.577], [-2.243, 8.16, -11.006], [2.083, 7.8, -10.982], [-2.09, 3.974, -10.833], [2.383, 5.609, -10.222], [-2.51, 10.375, -10.207], [-5.72, 6.004, -10.115], [-2.25, 6.085, -9.807], [-2.058, 1.88, -9.842], [-6.056, 4.077, -8.569], [-2.022, 8.168, -8.557], [-5.953, 7.922, -8.542], [2.023, 7.844, -8.542], [-2.002, 3.992, -8.417], [-0.003, 8.016, -7.153], [0.003, 0.021, -7.096], [-3.994, 8.025, -7.08], [0.064, 4.023, -7.087], [-4.074, 3.968, -7.078], [-4.014, 1.971, -5.679], [-4.013, 6.002, -5.683], [-4.007, 10.036, -5.674], [0.004, 2.014, -5.676], [0.003, 6.03, -5.691], [2.005, 6.015, -4.253], [-2.005, 2.005, -4.253], [-2.005, 6.015, -4.253], [-2.005, 10.024, -4.253], [-6.015, 6.015, -4.253], [2.005, 8.019, -2.835], [-2.005, 4.01, -2.835], [-2.005, 8.019, -2.835], [-6.015, 4.01, -2.835], [2.005, 4.01, -2.835], [-4.01, 8.019, -1.418], [4.01, 8.019, -1.418], [0.0, 4.01, -1.418], [0.0, 8.019, -1.418], [-4.01, 4.01, -1.418], [-4.01, 10.024, 0.0], [0.0, 2.005, 0.0], [0.0, 6.015, 0.0], [-4.01, 2.005, 0.0], [-4.01, 6.015, 0.0], [-2.005, 6.015, 1.418], [-2.005, 10.024, 1.418], [-6.015, 6.015, 1.418], [2.005, 6.015, 1.418], [-2.005, 2.005, 1.418], [-2.005, 8.019, 2.835], [-6.015, 4.01, 2.835], [2.005, 4.01, 2.835], [2.005, 8.019, 2.835], [-2.005, 4.01, 2.835], [0.0, 4.01, 4.253], [0.0, 8.019, 4.253], [-4.01, 4.01, 4.253], [-4.01, 8.019, 4.253], [0.0, 0.0, 4.253], [-0.01, 6.017, 5.672], [-3.994, 2.005, 5.665], [-4.047, 6.016, 5.699], [-4.029, 10.031, 5.678], [0.045, 1.992, 5.674], [-1.958, 1.931, 7.047], [-2.028, 6.056, 7.073], [-2.0, 10.084, 7.055], [1.976, 6.014, 7.111], [-6.026, 6.016, 7.193], [-1.989, 3.967, 8.395], [-1.938, 8.113, 8.469], [1.996, 4.034, 8.575], [1.946, 7.982, 8.563], [-6.07, 3.99, 8.604], [-3.888, 3.712, 9.881], [-0.16, 4.021, 9.996], [-3.795, 8.45, 9.996], [-4.212, 11.57, 10.084], [-0.021, 8.305, 10.074], [-2.352, 6.089, 10.975], [-5.895, 8.005, 10.954], [-6.005, 3.728, 11.084], [-3.947, 2.123, 11.584], [-4.167, 9.9, 11.856], [0.193, 2.905, 12.02], [-5.81, 5.846, 12.005], [-1.8, 2.05, 11.995], [-3.712, 4.682, 12.135], [-0.7, 5.138, 12.161], [-3.806, 7.328, 12.205], [-1.178, 7.674, 12.197], [1.248, 7.918, 12.228], [-0.198, 0.347, 12.283], [1.558, 5.606, 12.452], [-1.935, 9.925, 12.494], [-2.008, 3.662, 13.786], [-2.329, 6.126, 13.863], [-5.121, 8.384, 13.986], [-4.53, 3.385, 13.957], [-0.158, 8.999, 14.004], [2.657, 6.863, 14.036], [-2.99, 11.18, 14.048], [-7.194, 5.64, 14.047], [0.12, 6.561, 14.04], [-4.778, 5.898, 14.045], [0.472, 4.09, 14.07], [-2.712, 8.57, 14.062], [-1.669, 1.237, 14.106], [-3.376, 4.784, 15.651], [-3.713, 7.237, 15.727], [-0.635, 2.686, 15.71], [-0.981, 5.119, 15.675], [-1.269, 7.566, 15.706], [-1.559, 10.044, 15.718], [-5.851, 4.5, 15.721], [-6.164, 6.996, 15.738], [1.527, 5.454, 15.747], [1.208, 7.907, 15.742], [-3.098, 2.374, 15.683], [-4.035, 9.74, 15.736], [-0.298, 0.206, 15.771], [-2.327, 6.187, 17.408], [-2.637, 8.657, 17.409], [0.443, 4.055, 17.412], [0.125, 6.512, 17.411], [-0.176, 8.983, 17.404], [-4.48, 3.423, 17.402], [-4.782, 5.876, 17.415], [-5.097, 8.358, 17.421], [2.606, 6.828, 17.419], [-1.721, 1.284, 17.41], [-2.022, 3.737, 17.411], [-2.934, 11.128, 17.412], [0.765, 1.592, 17.419], [-1.252, 7.601, 19.105], [-1.568, 10.05, 19.111], [1.542, 5.445, 19.109], [1.217, 7.896, 19.108], [-3.113, 2.342, 19.105], [-3.406, 4.812, 19.098], [-3.705, 7.286, 19.116], [-4.021, 9.75, 19.104], [-0.328, 0.18, 19.107], [-0.637, 2.651, 19.106], [-0.933, 5.127, 19.099], [-5.887, 4.492, 19.101], [-6.163, 6.975, 19.103], [-0.178, 8.974, 20.811], [-4.515, 3.433, 20.779], [2.631, 6.796, 20.844], [-1.729, 1.252, 20.787], [-2.037, 3.748, 20.773], [-2.298, 6.203, 20.78], [-2.648, 8.698, 20.835], [-2.988, 11.111, 20.841], [0.761, 1.563, 20.782], [0.472, 4.04, 20.752], [0.135, 6.521, 20.799], [-4.78, 5.875, 20.782], [-5.065, 8.381, 20.828]]}, "structure_relaxed_in_r2scan": {"lattice_angstrom": [[4.01, 8.019, 0.0], [-8.019, 4.01, 0.0], [-1.896, 5.677, 36.659]], "species": ["Ni", "Ni", "Ni", "Ni", "Ni", "Ni", "Ni", "Ni", "Ni", "Ni", "Ni", "Ni", "Ni", "As", "As", "Ni", "Ni", "Ni", "Ni", "Ni", "Ni", "As", "Ni", "As", "As", "Ni", "Ni", "Ni", "Ni", "Ga", "Ga", "Ga", "Ga", "Ga", "As", "As", "As", "As", "As", "Ga", "Ga", "Ga", "Ga", "Ga", "As", "As", "As", "As", "As", "Ga", "Ga", "Ga", "Ga", "Ga", "As", "As", "As", "As", "As", "Ga", "Ga", "Ga", "Ga", "Ga", "As", "As", "As", "As", "As", "Ga", "Ga", "Ga", "Ga", "Ga", "As", "As", "As", "As", "As", "Ga", "Ga", "Ga", "Ga", "Ga", "As", "As", "As", "As", "As", "Ga", "Ga", "Ga", "Ga", "Ga", "As", "As", "As", "As", "As", "Ga", "Ga", "Ga", "Ga", "Ga", "As", "Ni", "Ni", "Ni", "Ni", "Ni", "As", "As", "Ni", "Ni", "Ni", "Ni", "Ni", "Ni", "As", "As", "Ni", "Ni", "Ni", "Ni", "Ni", "Ni", "Ni", "Ni", "Ni", "Ni", "Ni", "Ni", "Ni", "Ni", "Ni", "Ni", "Ni", "Ni", "Ni", "Ni", "Ni", "Ni", "Ni", "Ni", "Ni", "Ni", "Ni", "Ni", "Ni", "Ni", "Ni", "Ni", "Ni", "Ni", "Ni", "Ni", "Ni", "Ni", "Ni", "Ni", "Ni", "Ni", "Ni", "Ni", "Ni", "Ni", "Ni", "Ni", "Ni", "Ni", "Ni", "Ni", "Ni", "Ni", "Ni", "Ni", "Ni", "Ni", "Ni", "Ni", "Ni", "Ni", "Ni", "Ni", "Ni"], "cartesian_positions_angstrom": [[-1.768, 1.584, -14.183], [-4.629, 3.731, -14.146], [-2.71, 9.056, -14.172], [-0.002, 6.858, -14.113], [0.326, 4.405, -14.1], [-5.255, 8.773, -14.111], [-2.48, 6.548, -14.074], [-3.06, 11.432, -14.103], [-4.903, 6.191, -14.082], [-0.21, 9.276, -14.111], [2.485, 7.151, -14.07], [0.657, 1.949, -14.064], [-2.148, 4.029, -13.69], [-3.833, 7.912, -12.568], [-0.422, 0.526, -12.469], [-1.601, 10.189, -12.348], [1.306, 5.817, -12.305], [-6.091, 4.79, -12.281], [-6.09, 7.239, -12.223], [-1.254, 5.998, -12.087], [-2.754, 1.855, -12.068], [-0.081, 7.986, -12.029], [-4.116, 10.176, -12.004], [-4.023, 3.712, -11.975], [-0.155, 3.995, -11.921], [-3.791, 5.915, -11.597], [-2.209, 8.145, -10.975], [2.057, 7.797, -10.932], [-2.095, 3.973, -10.789], [2.406, 5.614, -10.211], [-2.526, 10.353, -10.185], [-5.71, 6.004, -10.14], [-2.289, 6.084, -9.776], [-2.06, 1.879, -9.796], [-6.06, 4.079, -8.573], [-2.018, 8.175, -8.536], [-5.949, 7.916, -8.547], [2.016, 7.836, -8.513], [-1.998, 3.999, -8.39], [-0.007, 8.015, -7.141], [0.003, 0.026, -7.093], [-3.992, 8.02, -7.078], [0.074, 4.023, -7.084], [-4.079, 3.97, -7.077], [-4.016, 1.974, -5.671], [-4.015, 6.001, -5.676], [-4.006, 10.037, -5.673], [0.007, 2.017, -5.668], [0.004, 6.03, -5.681], [2.005, 6.015, -4.253], [-2.005, 2.005, -4.253], [-2.005, 6.015, -4.253], [-2.005, 10.024, -4.253], [-6.015, 6.015, -4.253], [2.005, 8.019, -2.835], [-2.005, 4.01, -2.835], [-2.005, 8.019, -2.835], [-6.015, 4.01, -2.835], [2.005, 4.01, -2.835], [-4.01, 8.019, -1.418], [4.01, 8.019, -1.418], [0.0, 4.01, -1.418], [0.0, 8.019, -1.418], [-4.01, 4.01, -1.418], [-4.01, 10.024, 0.0], [0.0, 2.005, 0.0], [0.0, 6.015, 0.0], [-4.01, 2.005, 0.0], [-4.01, 6.015, 0.0], [-2.005, 6.015, 1.418], [-2.005, 10.024, 1.418], [-6.015, 6.015, 1.418], [2.005, 6.015, 1.418], [-2.005, 2.005, 1.418], [-2.005, 8.019, 2.835], [-6.015, 4.01, 2.835], [2.005, 4.01, 2.835], [2.005, 8.019, 2.835], [-2.005, 4.01, 2.835], [0.0, 4.01, 4.253], [0.0, 8.019, 4.253], [-4.01, 4.01, 4.253], [-4.01, 8.019, 4.253], [0.0, 0.0, 4.253], [-0.008, 6.018, 5.659], [-3.985, 2.005, 5.652], [-4.042, 6.018, 5.688], [-4.023, 10.031, 5.669], [0.047, 1.99, 5.659], [-1.952, 1.928, 7.038], [-2.019, 6.059, 7.065], [-1.987, 10.079, 7.042], [1.978, 6.011, 7.093], [-6.025, 6.01, 7.172], [-1.979, 3.97, 8.378], [-1.923, 8.11, 8.463], [2.003, 4.026, 8.533], [1.955, 7.979, 8.546], [-6.061, 3.989, 8.562], [-3.883, 3.715, 9.861], [-0.148, 4.052, 9.982], [-3.802, 8.424, 9.971], [-4.187, 11.554, 10.038], [-0.008, 8.3, 10.077], [-2.383, 6.081, 10.932], [-5.905, 7.987, 10.907], [-6.006, 3.741, 11.023], [-3.948, 2.134, 11.583], [-4.188, 9.896, 11.817], [0.176, 2.908, 12.005], [-5.832, 5.837, 11.972], [-1.801, 2.041, 11.932], [-3.738, 4.688, 12.141], [-0.701, 5.166, 12.136], [-3.838, 7.309, 12.206], [-1.202, 7.677, 12.184], [1.234, 7.917, 12.237], [-0.2, 0.357, 12.243], [1.553, 5.606, 12.396], [-1.966, 9.919, 12.413], [-2.011, 3.669, 13.783], [-2.335, 6.142, 13.879], [-5.115, 8.397, 13.99], [-4.522, 3.38, 13.968], [-0.163, 8.992, 14.0], [2.652, 6.863, 14.017], [-2.989, 11.182, 14.021], [-7.211, 5.628, 14.039], [0.114, 6.56, 14.038], [-4.795, 5.899, 14.04], [0.469, 4.098, 14.05], [-2.707, 8.601, 14.047], [-1.677, 1.24, 14.071], [-3.38, 4.783, 15.645], [-3.718, 7.249, 15.715], [-0.637, 2.683, 15.695], [-0.972, 5.117, 15.669], [-1.278, 7.573, 15.699], [-1.558, 10.047, 15.713], [-5.863, 4.498, 15.712], [-6.169, 7.002, 15.722], [1.522, 5.457, 15.738], [1.213, 7.907, 15.73], [-3.093, 2.363, 15.677], [-4.038, 9.752, 15.724], [-0.307, 0.206, 15.753], [-2.335, 6.19, 17.405], [-2.637, 8.666, 17.422], [0.448, 4.05, 17.419], [0.123, 6.511, 17.417], [-0.172, 8.982, 17.412], [-4.484, 3.428, 17.405], [-4.791, 5.879, 17.423], [-5.097, 8.369, 17.427], [2.603, 6.831, 17.433], [-1.718, 1.285, 17.418], [-2.017, 3.737, 17.409], [-2.94, 11.13, 17.422], [0.762, 1.594, 17.422], [-1.255, 7.6, 19.14], [-1.565, 10.056, 19.152], [1.541, 5.444, 19.15], [1.214, 7.898, 19.14], [-3.108, 2.343, 19.137], [-3.399, 4.81, 19.126], [-3.714, 7.288, 19.141], [-4.021, 9.754, 19.146], [-0.324, 0.185, 19.147], [-0.642, 2.657, 19.143], [-0.933, 5.131, 19.131], [-5.885, 4.498, 19.139], [-6.168, 6.974, 19.142], [-0.174, 8.985, 20.865], [-4.505, 3.435, 20.833], [2.623, 6.803, 20.895], [-1.726, 1.25, 20.848], [-2.033, 3.75, 20.828], [-2.309, 6.206, 20.83], [-2.643, 8.694, 20.881], [-2.984, 11.115, 20.9], [0.752, 1.569, 20.842], [0.471, 4.042, 20.814], [0.136, 6.518, 20.849], [-4.782, 5.876, 20.838], [-5.067, 8.388, 20.884]]}}, {"contact_face": "(111)", "contact_strains_percent": [3.1, -0.8], "area_angstrom2": 80.4, "formula": "As45Ga40Ni97", "electron_barrier_eV": 0.77, "hole_barrier_eV": 0.46, "interface_energy_J_per_m2": 0.77, "k_mesh": [4, 4, 1], "largest_force_eV_per_angstrom": 0.046, "relaxation_settled": true, "thickest_mixed_layer_angstrom": 1.7, "contact_atoms": 97, "contact_atoms_over_3.6_angstrom_from_the_semiconductors": 47, "structure_from_the_learned_potential": {"lattice_angstrom": [[4.01, 8.019, 0.0], [-8.019, 4.01, 0.0], [-3.134, -2.546, 36.351]], "species": ["Ni", "Ni", "Ni", "Ni", "Ni", "Ni", "Ni", "Ni", "Ni", "Ni", "Ni", "Ni", "Ni", "Ni", "Ni", "As", "As", "As", "Ni", "Ni", "As", "Ni", "Ni", "Ni", "Ni", "Ni", "Ni", "Ni", "Ni", "Ni", "Ni", "As", "Ga", "Ga", "Ga", "Ga", "Ga", "As", "As", "As", "As", "As", "Ga", "Ga", "Ga", "Ga", "Ga", "As", "As", "As", "As", "As", "Ga", "Ga", "Ga", "Ga", "Ga", "As", "As", "As", "As", "As", "Ga", "Ga", "Ga", "Ga", "Ga", "As", "As", "As", "As", "As", "Ga", "Ga", "Ga", "Ga", "Ga", "As", "As", "As", "As", "As", "Ga", "Ga", "Ga", "Ga", "Ga", "As", "As", "As", "As", "As", "Ga", "Ga", "Ga", "Ga", "Ga", "As", "As", "As", "As", "As", "Ga", "Ga", "Ga", "Ga", "Ga", "Ni", "Ni", "Ni", "Ni", "Ni", "Ni", "Ni", "Ni", "Ni", "Ni", "As", "As", "As", "As", "As", "Ni", "Ni", "Ni", "Ni", "Ni", "Ni", "Ni", "Ni", "Ni", "Ni", "Ni", "Ni", "Ni", "Ni", "Ni", "Ni", "Ni", "Ni", "Ni", "Ni", "Ni", "Ni", "Ni", "Ni", "Ni", "Ni", "Ni", "Ni", "Ni", "Ni", "Ni", "Ni", "Ni", "Ni", "Ni", "Ni", "Ni", "Ni", "Ni", "Ni", "Ni", "Ni", "Ni", "Ni", "Ni", "Ni", "Ni", "Ni", "Ni", "Ni", "Ni", "Ni", "Ni", "Ni", "Ni", "Ni", "Ni", "Ni", "Ni", "Ni"], "cartesian_positions_angstrom": [[0.311, 6.693, -14.336], [-4.42, 5.139, -14.322], [-0.654, 1.905, -14.316], [-3.413, 9.922, -14.301], [-6.842, 4.276, -14.312], [-6.284, 6.73, -14.317], [2.222, 5.114, -14.281], [-0.16, 4.313, -14.282], [0.882, 9.159, -14.273], [-2.051, 5.928, -14.267], [-2.521, 3.498, -14.277], [-3.934, 7.499, -14.26], [-4.968, 2.716, -14.253], [-1.515, 8.36, -14.223], [2.747, 7.536, -14.23], [0.864, 7.799, -12.43], [-3.929, 3.822, -12.42], [-3.044, 8.545, -12.352], [-5.822, 5.304, -12.333], [0.373, 2.9, -12.319], [0.009, 0.523, -12.293], [-1.623, 4.595, -12.261], [0.858, 5.474, -12.255], [-1.919, 2.068, -12.237], [-4.783, 10.2, -12.218], [-5.352, 7.792, -12.214], [-2.375, 10.791, -12.188], [-1.272, 7.024, -12.145], [-3.586, 6.137, -11.971], [-0.275, 9.673, -11.755], [2.385, 8.027, -10.753], [-0.109, 4.24, -10.624], [-5.476, 6.172, -10.195], [2.2, 5.711, -10.14], [-2.27, 5.972, -10.052], [-1.692, 10.104, -9.924], [-2.615, 2.056, -9.931], [-5.984, 4.135, -8.619], [-2.013, 8.018, -8.602], [1.987, 7.951, -8.499], [-5.896, 7.944, -8.475], [-2.165, 4.011, -8.46], [-7.982, 4.041, -7.158], [-0.055, 7.978, -7.123], [-0.021, 3.973, -7.131], [-3.925, 8.045, -7.047], [-4.124, 4.022, -7.018], [-4.025, 1.973, -5.678], [-4.008, 6.033, -5.641], [-3.991, 10.066, -5.684], [0.002, 1.997, -5.683], [-0.006, 5.986, -5.693], [2.005, 6.015, -4.253], [-2.005, 2.005, -4.253], [-2.005, 6.015, -4.253], [-2.005, 10.024, -4.253], [-6.015, 6.015, -4.253], [2.005, 8.019, -2.835], [-2.005, 4.01, -2.835], [-2.005, 8.019, -2.835], [-6.015, 4.01, -2.835], [2.005, 4.01, -2.835], [-4.01, 8.019, -1.418], [4.01, 8.019, -1.418], [0.0, 4.01, -1.418], [0.0, 8.019, -1.418], [-4.01, 4.01, -1.418], [-4.01, 10.024, 0.0], [0.0, 2.005, 0.0], [0.0, 6.015, 0.0], [-4.01, 2.005, 0.0], [-4.01, 6.015, 0.0], [-2.005, 6.015, 1.418], [-2.005, 10.024, 1.418], [-6.015, 6.015, 1.418], [2.005, 6.015, 1.418], [-2.005, 2.005, 1.418], [-2.005, 8.019, 2.835], [-6.015, 4.01, 2.835], [2.005, 4.01, 2.835], [2.005, 8.019, 2.835], [-2.005, 4.01, 2.835], [0.0, 4.01, 4.253], [0.0, 8.019, 4.253], [-4.01, 4.01, 4.253], [-4.01, 8.019, 4.253], [0.0, 0.0, 4.253], [-0.022, 6.018, 5.683], [-4.012, 2.004, 5.655], [-3.991, 6.01, 5.684], [-4.045, 10.025, 5.668], [0.031, 2.003, 5.667], [-1.988, 1.992, 7.05], [-2.027, 10.043, 7.049], [-5.98, 5.975, 7.11], [1.964, 6.056, 7.113], [-2.006, 6.019, 7.145], [-6.009, 8.019, 8.494], [-2.075, 3.956, 8.518], [-1.936, 8.081, 8.523], [-6.07, 3.976, 8.535], [2.047, 8.054, 8.539], [-0.091, 3.592, 9.869], [-3.906, 8.447, 9.893], [-4.104, 3.619, 9.952], [0.085, 8.449, 9.962], [4.001, 8.021, 10.133], [2.006, 4.046, 10.965], [-4.205, 10.103, 11.612], [0.167, 1.926, 11.601], [-4.025, 2.04, 11.743], [2.334, 8.295, 12.021], [-6.406, 3.784, 12.044], [-3.898, 4.569, 12.104], [-3.763, 7.517, 12.121], [-0.239, 4.45, 12.109], [-0.155, 7.534, 12.122], [-1.989, 6.002, 12.166], [-5.654, 6.085, 12.184], [1.603, 5.995, 12.206], [-1.902, 2.734, 12.248], [-2.132, 9.333, 12.284], [-0.052, 0.061, 13.967], [0.478, 2.491, 14.059], [-4.613, 9.669, 14.076], [-0.32, 8.904, 14.132], [-3.796, 3.243, 14.13], [-3.258, 5.731, 14.16], [1.516, 7.286, 14.147], [-5.627, 4.87, 14.144], [-5.16, 7.298, 14.166], [-0.868, 6.448, 14.187], [-1.438, 4.058, 14.171], [1.011, 4.866, 14.187], [-2.703, 8.118, 14.212], [-1.923, 1.605, 14.185], [-2.195, 10.55, 14.192], [-0.932, 2.691, 16.126], [2.563, 8.286, 16.111], [1.999, 5.899, 16.132], [1.446, 3.482, 16.131], [-2.822, 4.31, 16.134], [-3.336, 1.895, 16.131], [0.129, 7.514, 16.137], [-0.417, 5.099, 16.157], [-4.688, 5.914, 16.147], [-5.192, 3.512, 16.145], [-1.725, 9.13, 16.154], [-2.281, 6.719, 16.169], [-7.101, 5.088, 16.061], [-3.628, 10.718, 16.09], [-4.161, 8.322, 16.136], [-2.351, 2.925, 18.108], [1.144, 8.535, 18.095], [0.586, 6.134, 18.113], [0.044, 3.72, 18.114], [-4.226, 4.537, 18.124], [-0.734, 10.139, 18.106], [-1.277, 7.739, 18.124], [-1.826, 5.33, 18.124], [-6.111, 6.119, 18.106], [-6.624, 3.725, 18.085], [-3.147, 9.346, 18.097], [-3.699, 6.944, 18.122], [-0.477, 1.314, 18.084], [3.004, 6.918, 18.091], [-5.574, 8.527, 18.111], [-3.78, 3.137, 20.077], [-0.267, 8.754, 20.077], [-0.832, 6.354, 20.099], [-1.36, 3.952, 20.093], [-5.638, 4.758, 20.106], [-2.14, 10.363, 20.077], [-2.696, 7.97, 20.089], [-3.243, 5.568, 20.09], [0.503, 2.335, 20.082], [3.999, 7.956, 20.05], [-4.554, 9.552, 20.071], [-5.109, 7.158, 20.101], [-1.888, 1.545, 20.081], [1.606, 7.149, 20.067], [1.029, 4.75, 20.084]]}, "structure_relaxed_in_r2scan": {"lattice_angstrom": [[4.01, 8.019, 0.0], [-8.019, 4.01, 0.0], [-3.143, -2.513, 36.417]], "species": ["Ni", "Ni", "Ni", "Ni", "Ni", "Ni", "Ni", "Ni", "Ni", "Ni", "Ni", "Ni", "Ni", "Ni", "Ni", "As", "As", "As", "Ni", "Ni", "As", "Ni", "Ni", "Ni", "Ni", "Ni", "Ni", "Ni", "Ni", "Ni", "Ni", "As", "Ga", "Ga", "Ga", "Ga", "Ga", "As", "As", "As", "As", "As", "Ga", "Ga", "Ga", "Ga", "Ga", "As", "As", "As", "As", "As", "Ga", "Ga", "Ga", "Ga", "Ga", "As", "As", "As", "As", "As", "Ga", "Ga", "Ga", "Ga", "Ga", "As", "As", "As", "As", "As", "Ga", "Ga", "Ga", "Ga", "Ga", "As", "As", "As", "As", "As", "Ga", "Ga", "Ga", "Ga", "Ga", "As", "As", "As", "As", "As", "Ga", "Ga", "Ga", "Ga", "Ga", "As", "As", "As", "As", "As", "Ga", "Ga", "Ga", "Ga", "Ga", "Ni", "Ni", "Ni", "Ni", "Ni", "Ni", "Ni", "Ni", "Ni", "Ni", "As", "As", "As", "As", "As", "Ni", "Ni", "Ni", "Ni", "Ni", "Ni", "Ni", "Ni", "Ni", "Ni", "Ni", "Ni", "Ni", "Ni", "Ni", "Ni", "Ni", "Ni", "Ni", "Ni", "Ni", "Ni", "Ni", "Ni", "Ni", "Ni", "Ni", "Ni", "Ni", "Ni", "Ni", "Ni", "Ni", "Ni", "Ni", "Ni", "Ni", "Ni", "Ni", "Ni", "Ni", "Ni", "Ni", "Ni", "Ni", "Ni", "Ni", "Ni", "Ni", "Ni", "Ni", "Ni", "Ni", "Ni", "Ni", "Ni", "Ni", "Ni", "Ni", "Ni"], "cartesian_positions_angstrom": [[0.326, 6.694, -14.364], [-4.418, 5.131, -14.34], [-0.651, 1.917, -14.341], [-3.403, 9.922, -14.321], [-6.84, 4.282, -14.318], [-6.281, 6.729, -14.326], [2.232, 5.102, -14.289], [-0.162, 4.316, -14.302], [0.888, 9.157, -14.302], [-2.048, 5.923, -14.283], [-2.526, 3.494, -14.306], [-3.935, 7.499, -14.28], [-4.964, 2.707, -14.275], [-1.518, 8.344, -14.249], [2.759, 7.527, -14.251], [0.848, 7.808, -12.429], [-3.952, 3.829, -12.392], [-3.034, 8.554, -12.322], [-5.817, 5.315, -12.326], [0.367, 2.921, -12.323], [0.021, 0.518, -12.258], [-1.634, 4.559, -12.279], [0.852, 5.486, -12.272], [-1.911, 2.038, -12.247], [-4.775, 10.19, -12.218], [-5.364, 7.784, -12.239], [-2.365, 10.799, -12.18], [-1.286, 7.006, -12.151], [-3.583, 6.149, -11.954], [-0.255, 9.684, -11.712], [2.369, 8.034, -10.751], [-0.112, 4.275, -10.618], [-5.463, 6.162, -10.173], [2.182, 5.737, -10.128], [-2.256, 5.988, -10.031], [-1.682, 10.106, -9.904], [-2.614, 2.054, -9.904], [-5.989, 4.146, -8.61], [-2.012, 8.026, -8.578], [1.989, 7.96, -8.477], [-5.909, 7.955, -8.477], [-2.143, 4.021, -8.454], [-7.984, 4.036, -7.151], [-0.048, 7.985, -7.113], [-0.018, 3.976, -7.119], [-3.93, 8.042, -7.038], [-4.122, 4.02, -7.015], [-4.024, 1.976, -5.67], [-4.009, 6.032, -5.638], [-3.992, 10.065, -5.677], [0.002, 1.995, -5.679], [-0.005, 5.989, -5.689], [2.005, 6.015, -4.253], [-2.005, 2.005, -4.253], [-2.005, 6.015, -4.253], [-2.005, 10.024, -4.253], [-6.015, 6.015, -4.253], [2.005, 8.019, -2.835], [-2.005, 4.01, -2.835], [-2.005, 8.019, -2.835], [-6.015, 4.01, -2.835], [2.005, 4.01, -2.835], [-4.01, 8.019, -1.418], [4.01, 8.019, -1.418], [0.0, 4.01, -1.418], [0.0, 8.019, -1.418], [-4.01, 4.01, -1.418], [-4.01, 10.024, 0.0], [0.0, 2.005, 0.0], [0.0, 6.015, 0.0], [-4.01, 2.005, 0.0], [-4.01, 6.015, 0.0], [-2.005, 6.015, 1.418], [-2.005, 10.024, 1.418], [-6.015, 6.015, 1.418], [2.005, 6.015, 1.418], [-2.005, 2.005, 1.418], [-2.005, 8.019, 2.835], [-6.015, 4.01, 2.835], [2.005, 4.01, 2.835], [2.005, 8.019, 2.835], [-2.005, 4.01, 2.835], [0.0, 4.01, 4.253], [0.0, 8.019, 4.253], [-4.01, 4.01, 4.253], [-4.01, 8.019, 4.253], [0.0, 0.0, 4.253], [-0.022, 6.018, 5.673], [-4.012, 2.005, 5.649], [-3.991, 6.013, 5.675], [-4.044, 10.024, 5.662], [0.03, 2.007, 5.66], [-1.99, 1.996, 7.037], [-2.024, 10.037, 7.039], [-5.982, 5.975, 7.095], [1.964, 6.058, 7.098], [-2.006, 6.021, 7.121], [-6.013, 8.021, 8.458], [-2.084, 3.971, 8.494], [-1.93, 8.068, 8.504], [-6.077, 3.978, 8.507], [2.053, 8.057, 8.51], [-0.084, 3.62, 9.824], [-3.925, 8.412, 9.847], [-4.111, 3.612, 9.927], [0.096, 8.471, 9.934], [4.001, 7.999, 10.088], [2.001, 4.028, 10.948], [-4.22, 10.058, 11.564], [0.172, 1.944, 11.54], [-4.032, 2.052, 11.738], [2.448, 8.252, 12.077], [-6.523, 3.794, 12.108], [-3.897, 4.567, 12.085], [-3.757, 7.483, 12.088], [-0.256, 4.452, 12.079], [-0.157, 7.56, 12.091], [-1.981, 5.999, 12.132], [-5.662, 6.071, 12.157], [1.586, 5.997, 12.152], [-1.89, 2.707, 12.202], [-2.145, 9.324, 12.226], [-0.056, 0.048, 14.06], [0.498, 2.476, 14.055], [-4.612, 9.66, 14.072], [-0.312, 8.888, 14.144], [-3.788, 3.23, 14.138], [-3.253, 5.713, 14.164], [1.529, 7.279, 14.161], [-5.624, 4.84, 14.158], [-5.15, 7.277, 14.168], [-0.86, 6.446, 14.182], [-1.424, 4.045, 14.166], [1.032, 4.862, 14.174], [-2.693, 8.108, 14.193], [-1.922, 1.598, 14.184], [-2.179, 10.522, 14.188], [-0.931, 2.687, 16.132], [2.56, 8.289, 16.145], [2.01, 5.891, 16.138], [1.453, 3.485, 16.139], [-2.819, 4.303, 16.141], [-3.326, 1.891, 16.147], [0.133, 7.504, 16.151], [-0.407, 5.084, 16.161], [-4.686, 5.912, 16.155], [-5.187, 3.499, 16.158], [-1.72, 9.12, 16.157], [-2.271, 6.706, 16.165], [-7.086, 5.097, 16.089], [-3.617, 10.708, 16.114], [-4.152, 8.308, 16.137], [-2.358, 2.933, 18.134], [1.137, 8.538, 18.128], [0.586, 6.137, 18.132], [0.048, 3.725, 18.133], [-4.226, 4.546, 18.137], [-0.741, 10.144, 18.133], [-1.281, 7.741, 18.141], [-1.817, 5.336, 18.138], [-6.105, 6.133, 18.131], [-6.622, 3.735, 18.114], [-3.142, 9.349, 18.114], [-3.692, 6.945, 18.137], [-0.476, 1.325, 18.115], [3.005, 6.923, 18.12], [-5.56, 8.538, 18.131], [-3.786, 3.162, 20.113], [-0.275, 8.779, 20.11], [-0.826, 6.373, 20.138], [-1.36, 3.968, 20.132], [-5.649, 4.777, 20.138], [-2.157, 10.38, 20.116], [-2.703, 7.987, 20.119], [-3.241, 5.585, 20.116], [0.505, 2.361, 20.116], [3.992, 7.978, 20.094], [-4.559, 9.572, 20.113], [-5.109, 7.174, 20.138], [-1.89, 1.566, 20.117], [1.604, 7.169, 20.107], [1.036, 4.771, 20.117]]}}, {"contact_face": "(100)", "contact_strains_percent": [1.1, 1.1], "area_angstrom2": 80.4, "formula": "As45Ga40Ni97", "electron_barrier_eV": 0.71, "hole_barrier_eV": 0.52, "interface_energy_J_per_m2": 0.93, "rough_electron_barriers_at_the_semiconductors_upper_and_lower_faces_from_the_field_in_its_middle_eV": [0.61, 0.81], "k_mesh": [4, 4, 1], "largest_force_eV_per_angstrom": 0.038, "relaxation_settled": true, "thickest_mixed_layer_angstrom": 2.0, "contact_atoms": 97, "contact_atoms_over_3.6_angstrom_from_the_semiconductors": 44, "structure_from_the_learned_potential": {"lattice_angstrom": [[4.01, 8.019, 0.0], [-8.019, 4.01, 0.0], [-1.348, 2.912, 36.197]], "species": ["Ni", "Ni", "Ni", "Ni", "Ni", "Ni", "Ni", "Ni", "Ni", "Ni", "Ni", "Ni", "Ni", "As", "As", "As", "As", "Ni", "Ni", "Ni", "Ni", "Ni", "As", "Ni", "Ni", "Ni", "Ni", "Ga", "Ga", "Ga", "Ga", "Ga", "As", "As", "As", "As", "As", "Ga", "Ga", "Ga", "Ga", "Ga", "As", "As", "As", "As", "As", "Ga", "Ga", "Ga", "Ga", "Ga", "As", "As", "As", "As", "As", "Ga", "Ga", "Ga", "Ga", "Ga", "As", "As", "As", "As", "As", "Ga", "Ga", "Ga", "Ga", "Ga", "As", "As", "As", "As", "As", "Ga", "Ga", "Ga", "Ga", "Ga", "As", "As", "As", "As", "As", "Ga", "Ga", "Ga", "Ga", "Ga", "As", "As", "As", "As", "As", "Ga", "Ga", "Ga", "Ga", "Ga", "Ni", "As", "Ni", "Ni", "Ni", "Ni", "Ni", "Ni", "Ni", "As", "Ni", "As", "Ni", "As", "As", "Ni", "Ni", "Ni", "Ni", "Ni", "Ni", "Ni", "Ni", "Ni", "Ni", "Ni", "Ni", "Ni", "Ni", "Ni", "Ni", "Ni", "Ni", "Ni", "Ni", "Ni", "Ni", "Ni", "Ni", "Ni", "Ni", "Ni", "Ni", "Ni", "Ni", "Ni", "Ni", "Ni", "Ni", "Ni", "Ni", "Ni", "Ni", "Ni", "Ni", "Ni", "Ni", "Ni", "Ni", "Ni", "Ni", "Ni", "Ni", "Ni", "Ni", "Ni", "Ni", "Ni", "Ni", "Ni", "Ni", "Ni", "Ni", "Ni", "Ni", "Ni", "Ni", "Ni", "Ni", "Ni"], "cartesian_positions_angstrom": [[-1.827, 0.941, -13.965], [-0.859, 4.401, -13.874], [-1.152, 9.921, -13.906], [-6.411, 4.058, -13.89], [-4.215, 5.345, -13.851], [-3.008, 3.083, -13.867], [-4.534, 10.893, -13.819], [-3.322, 8.664, -13.8], [-2.092, 6.482, -13.8], [0.067, 7.79, -13.755], [0.319, 2.25, -13.72], [1.303, 5.651, -13.674], [-5.486, 7.504, -13.611], [-4.617, 3.711, -12.279], [-1.706, 8.103, -12.216], [-4.804, 9.377, -12.119], [-0.035, 0.478, -12.128], [-5.95, 5.626, -12.119], [-2.465, 4.681, -12.048], [1.774, 7.54, -12.028], [-1.652, 2.191, -12.019], [-2.639, 10.371, -12.0], [-0.121, 3.809, -11.827], [-0.383, 6.144, -11.807], [-3.753, 6.777, -11.783], [-0.002, 9.587, -11.674], [-6.022, 7.847, -11.007], [1.26, 6.175, -10.07], [-2.12, 6.024, -10.02], [-5.25, 5.916, -9.912], [-2.516, 1.966, -9.865], [-1.604, 9.976, -9.853], [1.966, 4.08, -8.624], [-2.086, 4.006, -8.52], [1.974, 7.994, -8.524], [-5.88, 4.001, -8.497], [-1.983, 7.982, -8.48], [-0.037, 3.961, -7.165], [-4.029, 8.081, -7.145], [-7.995, 4.014, -7.149], [0.01, 7.978, -7.036], [-3.972, 4.022, -6.982], [-4.006, 1.983, -5.639], [-4.02, 6.074, -5.669], [-4.005, 10.048, -5.69], [0.001, 1.991, -5.7], [0.002, 5.952, -5.677], [2.005, 6.015, -4.253], [-2.005, 2.005, -4.253], [-2.005, 6.015, -4.253], [-2.005, 10.024, -4.253], [-6.015, 6.015, -4.253], [2.005, 8.019, -2.835], [-2.005, 4.01, -2.835], [-2.005, 8.019, -2.835], [-6.015, 4.01, -2.835], [2.005, 4.01, -2.835], [-4.01, 8.019, -1.418], [4.01, 8.019, -1.418], [0.0, 4.01, -1.418], [0.0, 8.019, -1.418], [-4.01, 4.01, -1.418], [-4.01, 10.024, 0.0], [0.0, 2.005, 0.0], [0.0, 6.015, 0.0], [-4.01, 2.005, 0.0], [-4.01, 6.015, 0.0], [-2.005, 6.015, 1.418], [-2.005, 10.024, 1.418], [-6.015, 6.015, 1.418], [2.005, 6.015, 1.418], [-2.005, 2.005, 1.418], [-2.005, 8.019, 2.835], [-6.015, 4.01, 2.835], [2.005, 4.01, 2.835], [2.005, 8.019, 2.835], [-2.005, 4.01, 2.835], [0.0, 4.01, 4.253], [0.0, 8.019, 4.253], [-4.01, 4.01, 4.253], [-4.01, 8.019, 4.253], [0.0, 0.0, 4.253], [0.023, 6.015, 5.687], [-4.082, 2.014, 5.673], [-3.98, 6.006, 5.655], [-3.977, 10.018, 5.71], [-0.037, 2.007, 5.665], [-6.013, 5.981, 7.009], [-2.084, 2.086, 7.042], [2.036, 6.062, 7.109], [-1.982, 6.048, 7.094], [-2.011, 9.969, 7.21], [1.956, 8.137, 8.458], [-5.885, 7.934, 8.458], [-2.069, 4.067, 8.538], [-5.978, 4.066, 8.583], [-1.975, 7.938, 8.662], [0.001, 3.705, 9.763], [-0.035, 0.413, 9.869], [0.088, 7.778, 10.068], [-4.032, 4.506, 10.082], [-3.875, 7.62, 10.279], [-6.204, 6.274, 10.326], [2.89, 6.035, 10.741], [-4.299, 6.003, 11.973], [1.015, 6.328, 11.982], [0.127, 3.115, 12.023], [-5.601, 8.17, 12.082], [-3.381, 9.386, 12.089], [3.453, 7.75, 12.107], [-2.14, 7.263, 12.115], [-1.228, 10.426, 12.142], [-3.165, 3.78, 12.137], [-1.064, 5.16, 12.218], [0.02, 8.511, 12.224], [-1.931, 1.692, 12.249], [-6.568, 5.104, 12.28], [2.877, 5.898, 13.785], [-4.854, 4.361, 13.813], [-2.942, 11.143, 13.81], [-3.894, 7.728, 13.822], [-2.718, 5.586, 13.852], [0.723, 4.682, 13.863], [-1.458, 3.446, 13.904], [1.677, 8.023, 13.892], [-1.751, 8.944, 13.902], [-6.046, 6.593, 13.904], [-0.209, 1.342, 13.913], [-0.5, 6.817, 13.904], [-3.606, 2.191, 13.951], [-5.576, 8.244, 15.575], [1.205, 6.35, 15.575], [-0.983, 5.137, 15.6], [-2.235, 7.274, 15.583], [-3.458, 9.45, 15.546], [3.365, 7.582, 15.556], [-1.896, 1.735, 15.62], [-0.047, 8.507, 15.603], [-1.306, 10.694, 15.589], [-6.519, 4.825, 15.586], [0.268, 3.003, 15.607], [-3.154, 3.916, 15.596], [-4.375, 6.062, 15.583], [2.889, 5.909, 17.28], [1.656, 8.05, 17.269], [-0.513, 6.828, 17.268], [-1.76, 8.982, 17.26], [-2.991, 11.141, 17.275], [-0.196, 1.274, 17.276], [-1.437, 3.439, 17.285], [-3.604, 2.202, 17.273], [-4.838, 4.362, 17.286], [-6.064, 6.53, 17.283], [0.731, 4.681, 17.282], [-2.674, 5.596, 17.292], [-3.907, 7.759, 17.286], [3.331, 7.594, 18.977], [-1.904, 1.722, 18.968], [-0.049, 8.512, 18.96], [-1.288, 10.663, 18.955], [-6.539, 4.817, 18.97], [0.257, 2.988, 18.979], [-0.955, 5.155, 18.973], [-3.131, 3.886, 18.973], [-4.364, 6.06, 18.964], [-5.613, 8.24, 18.978], [1.179, 6.379, 18.98], [-2.19, 7.301, 18.982], [-3.445, 9.446, 18.976], [-0.216, 1.259, 20.645], [-1.427, 3.45, 20.633], [-3.609, 2.153, 20.652], [-4.845, 4.337, 20.621], [-6.057, 6.538, 20.623], [0.711, 4.729, 20.713], [-0.478, 6.852, 20.73], [-2.648, 5.6, 20.641], [-3.906, 7.756, 20.641], [2.861, 5.923, 20.684], [1.625, 8.049, 20.708], [-1.724, 8.998, 20.688], [-2.981, 11.113, 20.654]]}, "structure_relaxed_in_r2scan": {"lattice_angstrom": [[4.01, 8.019, 0.0], [-8.019, 4.01, 0.0], [-1.344, 2.912, 36.279]], "species": ["Ni", "Ni", "Ni", "Ni", "Ni", "Ni", "Ni", "Ni", "Ni", "Ni", "Ni", "Ni", "Ni", "As", "As", "As", "As", "Ni", "Ni", "Ni", "Ni", "Ni", "As", "Ni", "Ni", "Ni", "Ni", "Ga", "Ga", "Ga", "Ga", "Ga", "As", "As", "As", "As", "As", "Ga", "Ga", "Ga", "Ga", "Ga", "As", "As", "As", "As", "As", "Ga", "Ga", "Ga", "Ga", "Ga", "As", "As", "As", "As", "As", "Ga", "Ga", "Ga", "Ga", "Ga", "As", "As", "As", "As", "As", "Ga", "Ga", "Ga", "Ga", "Ga", "As", "As", "As", "As", "As", "Ga", "Ga", "Ga", "Ga", "Ga", "As", "As", "As", "As", "As", "Ga", "Ga", "Ga", "Ga", "Ga", "As", "As", "As", "As", "As", "Ga", "Ga", "Ga", "Ga", "Ga", "Ni", "As", "Ni", "Ni", "Ni", "Ni", "Ni", "Ni", "Ni", "As", "Ni", "As", "Ni", "As", "As", "Ni", "Ni", "Ni", "Ni", "Ni", "Ni", "Ni", "Ni", "Ni", "Ni", "Ni", "Ni", "Ni", "Ni", "Ni", "Ni", "Ni", "Ni", "Ni", "Ni", "Ni", "Ni", "Ni", "Ni", "Ni", "Ni", "Ni", "Ni", "Ni", "Ni", "Ni", "Ni", "Ni", "Ni", "Ni", "Ni", "Ni", "Ni", "Ni", "Ni", "Ni", "Ni", "Ni", "Ni", "Ni", "Ni", "Ni", "Ni", "Ni", "Ni", "Ni", "Ni", "Ni", "Ni", "Ni", "Ni", "Ni", "Ni", "Ni", "Ni", "Ni", "Ni", "Ni", "Ni", "Ni"], "cartesian_positions_angstrom": [[-1.831, 0.941, -13.955], [-0.861, 4.402, -13.884], [-1.155, 9.928, -13.904], [-6.411, 4.063, -13.899], [-4.21, 5.34, -13.879], [-3.008, 3.077, -13.888], [-4.55, 10.886, -13.843], [-3.328, 8.664, -13.806], [-2.094, 6.484, -13.834], [0.059, 7.788, -13.781], [0.325, 2.254, -13.749], [1.289, 5.635, -13.715], [-5.475, 7.486, -13.659], [-4.594, 3.73, -12.257], [-1.717, 8.097, -12.205], [-4.801, 9.403, -12.079], [-0.039, 0.48, -12.118], [-5.943, 5.627, -12.118], [-2.443, 4.682, -12.081], [1.747, 7.53, -12.031], [-1.647, 2.205, -12.003], [-2.653, 10.388, -11.98], [-0.101, 3.814, -11.816], [-0.387, 6.142, -11.799], [-3.755, 6.778, -11.772], [-0.024, 9.596, -11.659], [-6.016, 7.862, -10.968], [1.254, 6.156, -10.04], [-2.122, 6.024, -10.01], [-5.218, 5.938, -9.893], [-2.539, 1.964, -9.849], [-1.589, 9.983, -9.828], [1.965, 4.081, -8.59], [-2.082, 4.003, -8.509], [1.98, 7.995, -8.508], [-5.895, 4.02, -8.49], [-1.987, 7.98, -8.468], [-0.037, 3.96, -7.156], [-4.031, 8.09, -7.136], [-7.995, 4.018, -7.137], [0.012, 7.976, -7.031], [-3.981, 4.024, -6.979], [-4.005, 1.984, -5.637], [-4.02, 6.079, -5.665], [-4.002, 10.053, -5.68], [-0.001, 1.994, -5.688], [0.0, 5.952, -5.669], [2.005, 6.015, -4.253], [-2.005, 2.005, -4.253], [-2.005, 6.015, -4.253], [-2.005, 10.024, -4.253], [-6.015, 6.015, -4.253], [2.005, 8.019, -2.835], [-2.005, 4.01, -2.835], [-2.005, 8.019, -2.835], [-6.015, 4.01, -2.835], [2.005, 4.01, -2.835], [-4.01, 8.019, -1.418], [4.01, 8.019, -1.418], [0.0, 4.01, -1.418], [0.0, 8.019, -1.418], [-4.01, 4.01, -1.418], [-4.01, 10.024, 0.0], [0.0, 2.005, 0.0], [0.0, 6.015, 0.0], [-4.01, 2.005, 0.0], [-4.01, 6.015, 0.0], [-2.005, 6.015, 1.418], [-2.005, 10.024, 1.418], [-6.015, 6.015, 1.418], [2.005, 6.015, 1.418], [-2.005, 2.005, 1.418], [-2.005, 8.019, 2.835], [-6.015, 4.01, 2.835], [2.005, 4.01, 2.835], [2.005, 8.019, 2.835], [-2.005, 4.01, 2.835], [0.0, 4.01, 4.253], [0.0, 8.019, 4.253], [-4.01, 4.01, 4.253], [-4.01, 8.019, 4.253], [0.0, 0.0, 4.253], [0.022, 6.017, 5.669], [-4.087, 2.016, 5.66], [-3.981, 6.01, 5.646], [-3.981, 10.024, 5.693], [-0.034, 2.01, 5.658], [-6.01, 5.999, 7.01], [-2.09, 2.096, 7.016], [2.033, 6.072, 7.083], [-1.977, 6.049, 7.072], [-2.021, 9.96, 7.192], [1.95, 8.142, 8.421], [-5.886, 7.975, 8.443], [-2.064, 4.064, 8.502], [-5.974, 4.057, 8.552], [-1.989, 7.941, 8.638], [0.012, 3.662, 9.712], [-0.055, 0.418, 9.829], [0.087, 7.777, 10.038], [-4.029, 4.503, 10.047], [-3.904, 7.623, 10.246], [-6.235, 6.185, 10.275], [2.892, 6.042, 10.698], [-4.3, 5.999, 11.943], [1.008, 6.308, 11.972], [0.132, 3.123, 11.987], [-5.602, 8.159, 12.088], [-3.394, 9.362, 12.073], [3.461, 7.749, 12.085], [-2.122, 7.262, 12.106], [-1.232, 10.415, 12.103], [-3.14, 3.77, 12.1], [-1.068, 5.161, 12.178], [0.033, 8.51, 12.196], [-1.911, 1.679, 12.203], [-6.569, 5.107, 12.265], [2.872, 5.896, 13.796], [-4.844, 4.355, 13.809], [-2.953, 11.124, 13.822], [-3.887, 7.723, 13.824], [-2.708, 5.583, 13.856], [0.728, 4.675, 13.86], [-1.454, 3.44, 13.9], [1.677, 8.025, 13.903], [-1.753, 8.94, 13.899], [-6.04, 6.589, 13.903], [-0.212, 1.332, 13.911], [-0.494, 6.823, 13.901], [-3.604, 2.185, 13.935], [-5.581, 8.237, 15.578], [1.203, 6.341, 15.573], [-0.972, 5.134, 15.596], [-2.226, 7.275, 15.581], [-3.458, 9.444, 15.553], [3.36, 7.576, 15.565], [-1.9, 1.735, 15.62], [-0.042, 8.504, 15.604], [-1.301, 10.685, 15.589], [-6.514, 4.812, 15.585], [0.271, 2.997, 15.602], [-3.148, 3.911, 15.587], [-4.371, 6.065, 15.573], [2.891, 5.904, 17.299], [1.656, 8.05, 17.287], [-0.513, 6.821, 17.287], [-1.753, 8.978, 17.278], [-2.984, 11.141, 17.292], [-0.195, 1.275, 17.287], [-1.436, 3.436, 17.288], [-3.608, 2.2, 17.292], [-4.827, 4.364, 17.296], [-6.064, 6.52, 17.288], [0.733, 4.676, 17.305], [-2.671, 5.591, 17.296], [-3.906, 7.756, 17.294], [3.338, 7.6, 19.013], [-1.903, 1.725, 19.016], [-0.051, 8.509, 19.008], [-1.28, 10.664, 19.002], [-6.536, 4.818, 19.012], [0.254, 2.983, 19.022], [-0.956, 5.151, 19.017], [-3.129, 3.887, 19.009], [-4.362, 6.057, 19.003], [-5.607, 8.233, 19.014], [1.186, 6.374, 19.022], [-2.195, 7.292, 19.019], [-3.441, 9.446, 19.017], [-0.214, 1.264, 20.714], [-1.438, 3.449, 20.696], [-3.611, 2.162, 20.714], [-4.838, 4.344, 20.688], [-6.057, 6.531, 20.684], [0.718, 4.714, 20.763], [-0.478, 6.847, 20.779], [-2.642, 5.596, 20.707], [-3.904, 7.742, 20.692], [2.874, 5.923, 20.736], [1.629, 8.043, 20.756], [-1.733, 8.995, 20.741], [-2.976, 11.128, 20.713]]}}, {"contact_face": "(311)", "contact_strains_percent": [3.1, -6.7], "area_angstrom2": 48.2, "formula": "As27Ga24Ni63", "electron_barrier_eV": 0.74, "hole_barrier_eV": 0.48, "interface_energy_J_per_m2": 0.55, "rough_electron_barriers_at_the_semiconductors_upper_and_lower_faces_from_the_field_in_its_middle_eV": [0.91, 0.57], "k_mesh": [6, 4, 1], "largest_force_eV_per_angstrom": 0.023, "relaxation_settled": true, "thickest_mixed_layer_angstrom": 0.4, "contact_atoms": 63, "contact_atoms_over_3.6_angstrom_from_the_semiconductors": 36, "structure_from_the_learned_potential": {"lattice_angstrom": [[4.01, 4.01, 0.0], [-8.019, 4.01, 0.0], [-0.517, 1.826, 36.691]], "species": ["Ni", "Ni", "Ni", "Ni", "Ni", "Ni", "Ni", "Ni", "Ni", "Ni", "Ni", "Ni", "Ni", "Ni", "Ni", "Ni", "Ni", "Ni", "Ni", "Ni", "As", "As", "As", "Ni", "Ga", "Ga", "Ga", "As", "As", "As", "Ga", "Ga", "Ga", "As", "As", "As", "Ga", "Ga", "Ga", "As", "As", "As", "Ga", "Ga", "Ga", "As", "As", "As", "Ga", "Ga", "Ga", "As", "As", "As", "Ga", "Ga", "Ga", "As", "As", "As", "Ga", "Ga", "Ga", "As", "As", "As", "Ga", "Ga", "Ga", "Ni", "Ni", "As", "As", "As", "Ni", "Ni", "Ni", "Ni", "Ni", "Ni", "Ni", "Ni", "Ni", "Ni", "Ni", "Ni", "Ni", "Ni", "Ni", "Ni", "Ni", "Ni", "Ni", "Ni", "Ni", "Ni", "Ni", "Ni", "Ni", "Ni", "Ni", "Ni", "Ni", "Ni", "Ni", "Ni", "Ni", "Ni", "Ni", "Ni", "Ni", "Ni", "Ni", "Ni"], "cartesian_positions_angstrom": [[-6.265, 3.485, -15.572], [-1.46, 3.486, -15.56], [0.948, 3.49, -15.531], [-3.875, 3.479, -15.539], [3.354, 3.488, -15.526], [-6.018, 5.63, -14.468], [-1.242, 5.648, -14.47], [-3.634, 5.615, -14.459], [-0.432, 1.65, -14.436], [-2.86, 1.646, -14.403], [-7.321, 3.748, -13.448], [-0.164, 3.854, -13.43], [-2.533, 3.743, -13.435], [2.239, 3.827, -13.401], [-4.955, 3.724, -13.365], [0.95, 1.92, -12.32], [-2.295, 5.868, -12.294], [-4.746, 5.994, -12.239], [-1.502, 1.968, -12.182], [0.091, 5.853, -11.771], [-3.64, 4.15, -11.468], [3.682, 4.102, -11.442], [-0.125, 3.591, -11.21], [-5.998, 4.015, -11.032], [2.003, 2.218, -10.113], [-1.641, 5.854, -10.001], [-2.311, 1.973, -9.952], [-5.995, 4.027, -8.608], [-2.001, 3.964, -8.474], [1.991, 4.024, -8.467], [-7.987, 3.999, -7.141], [-4.025, 4.052, -7.116], [-0.008, 3.97, -7.036], [-4.01, 6.03, -5.681], [0.007, 1.964, -5.665], [-4.015, 2.019, -5.694], [-2.005, 2.005, -4.253], [-2.005, 6.015, -4.253], [-6.015, 6.015, -4.253], [-2.005, 4.01, -2.835], [-6.015, 4.01, -2.835], [2.005, 4.01, -2.835], [0.0, 0.0, -1.418], [0.0, 4.01, -1.418], [-4.01, 4.01, -1.418], [0.0, 2.005, 0.0], [0.0, 6.015, 0.0], [-4.01, 6.015, 0.0], [-2.005, 6.015, 1.418], [2.005, 2.005, 1.418], [-2.005, 2.005, 1.418], [-6.015, 4.01, 2.835], [2.005, 4.01, 2.835], [-2.005, 4.01, 2.835], [0.0, 4.01, 4.253], [-4.01, 4.01, 4.253], [0.0, 0.0, 4.253], [-0.008, 6.012, 5.658], [-4.005, 6.018, 5.67], [-0.003, 2.002, 5.673], [-2.029, 1.986, 7.084], [-6.01, 6.016, 7.093], [-1.994, 6.042, 7.102], [-2.018, 4.003, 8.473], [2.017, 4.001, 8.52], [-6.02, 4.031, 8.53], [-0.027, 3.68, 9.883], [-3.984, 4.304, 9.95], [-0.004, 0.007, 10.063], [-3.756, 6.068, 11.454], [-0.217, 1.967, 11.464], [-1.479, 6.069, 11.523], [-2.494, 1.995, 11.611], [-5.998, 5.974, 11.714], [-0.025, 4.303, 12.289], [-4.814, 4.081, 12.489], [-2.462, 4.141, 12.529], [2.449, 4.104, 12.579], [-7.22, 4.118, 12.603], [-3.767, 2.281, 13.662], [-1.352, 2.313, 13.68], [0.991, 2.364, 13.716], [-2.183, 6.287, 13.708], [-4.577, 6.267, 13.758], [-1.065, 4.433, 14.685], [-5.915, 4.446, 14.734], [1.316, 4.465, 14.737], [-3.493, 4.422, 14.738], [-0.298, 0.446, 14.759], [-4.866, 2.581, 15.806], [-2.454, 2.588, 15.816], [2.336, 2.598, 15.843], [-3.268, 6.598, 15.837], [-0.067, 2.598, 15.85], [-7.009, 4.739, 16.886], [-4.599, 4.734, 16.866], [-1.397, 0.734, 16.894], [-2.186, 4.733, 16.861], [0.211, 4.74, 16.872], [-1.949, 6.881, 17.95], [-3.556, 2.876, 17.95], [-4.36, 6.885, 17.964], [-1.16, 2.882, 17.979], [1.248, 2.882, 17.971], [-0.882, 5.026, 19.008], [1.517, 5.031, 19.025], [-3.288, 5.018, 19.008], [-0.087, 1.018, 19.022], [-5.69, 5.019, 18.999], [0.153, 3.171, 20.107], [2.568, 3.164, 20.088], [-2.256, 3.165, 20.12], [-3.047, 7.17, 20.086], [-4.65, 3.16, 20.092]]}, "structure_relaxed_in_r2scan": {"lattice_angstrom": [[4.01, 4.01, 0.0], [-8.019, 4.01, 0.0], [-0.535, 1.878, 36.735]], "species": ["Ni", "Ni", "Ni", "Ni", "Ni", "Ni", "Ni", "Ni", "Ni", "Ni", "Ni", "Ni", "Ni", "Ni", "Ni", "Ni", "Ni", "Ni", "Ni", "Ni", "As", "As", "As", "Ni", "Ga", "Ga", "Ga", "As", "As", "As", "Ga", "Ga", "Ga", "As", "As", "As", "Ga", "Ga", "Ga", "As", "As", "As", "Ga", "Ga", "Ga", "As", "As", "As", "Ga", "Ga", "Ga", "As", "As", "As", "Ga", "Ga", "Ga", "As", "As", "As", "Ga", "Ga", "Ga", "As", "As", "As", "Ga", "Ga", "Ga", "Ni", "Ni", "As", "As", "As", "Ni", "Ni", "Ni", "Ni", "Ni", "Ni", "Ni", "Ni", "Ni", "Ni", "Ni", "Ni", "Ni", "Ni", "Ni", "Ni", "Ni", "Ni", "Ni", "Ni", "Ni", "Ni", "Ni", "Ni", "Ni", "Ni", "Ni", "Ni", "Ni", "Ni", "Ni", "Ni", "Ni", "Ni", "Ni", "Ni", "Ni", "Ni", "Ni", "Ni"], "cartesian_positions_angstrom": [[-6.27, 3.476, -15.587], [-1.463, 3.477, -15.578], [0.944, 3.474, -15.555], [-3.88, 3.462, -15.554], [3.348, 3.47, -15.544], [-6.017, 5.625, -14.488], [-1.241, 5.647, -14.486], [-3.632, 5.622, -14.474], [-0.434, 1.645, -14.459], [-2.858, 1.639, -14.43], [-7.324, 3.752, -13.46], [-0.161, 3.841, -13.456], [-2.544, 3.752, -13.465], [2.239, 3.82, -13.426], [-4.966, 3.732, -13.38], [0.946, 1.917, -12.333], [-2.298, 5.874, -12.287], [-4.747, 5.991, -12.238], [-1.498, 1.968, -12.203], [0.098, 5.851, -11.762], [-3.632, 4.149, -11.457], [3.68, 4.103, -11.435], [-0.133, 3.592, -11.205], [-5.999, 4.027, -11.032], [1.994, 2.22, -10.103], [-1.635, 5.88, -9.975], [-2.303, 1.993, -9.941], [-5.998, 4.041, -8.586], [-1.999, 3.984, -8.453], [1.992, 4.025, -8.456], [-7.984, 4.002, -7.125], [-4.028, 4.052, -7.098], [-0.006, 3.973, -7.025], [-4.012, 6.033, -5.671], [0.007, 1.967, -5.656], [-4.014, 2.022, -5.683], [-2.005, 2.005, -4.253], [-2.005, 6.015, -4.253], [-6.015, 6.015, -4.253], [-2.005, 4.01, -2.835], [-6.015, 4.01, -2.835], [2.005, 4.01, -2.835], [0.0, 0.0, -1.418], [0.0, 4.01, -1.418], [-4.01, 4.01, -1.418], [0.0, 2.005, 0.0], [0.0, 6.015, 0.0], [-4.01, 6.015, 0.0], [-2.005, 6.015, 1.418], [2.005, 2.005, 1.418], [-2.005, 2.005, 1.418], [-6.015, 4.01, 2.835], [2.005, 4.01, 2.835], [-2.005, 4.01, 2.835], [0.0, 4.01, 4.253], [-4.01, 4.01, 4.253], [0.0, 0.0, 4.253], [-0.008, 6.012, 5.656], [-4.004, 6.018, 5.664], [-0.005, 2.003, 5.667], [-2.025, 1.982, 7.074], [-6.011, 6.015, 7.081], [-1.997, 6.034, 7.088], [-2.025, 4.0, 8.464], [2.016, 4.001, 8.508], [-6.019, 4.024, 8.511], [-0.028, 3.68, 9.871], [-3.995, 4.268, 9.946], [-0.002, -0.01, 10.034], [-3.743, 6.048, 11.442], [-0.213, 1.959, 11.449], [-1.466, 6.064, 11.492], [-2.489, 1.983, 11.579], [-5.994, 5.977, 11.672], [-0.024, 4.3, 12.286], [-4.827, 4.082, 12.486], [-2.457, 4.12, 12.524], [2.443, 4.086, 12.564], [-7.226, 4.113, 12.587], [-3.757, 2.278, 13.678], [-1.339, 2.292, 13.685], [1.008, 2.338, 13.719], [-2.179, 6.276, 13.703], [-4.569, 6.268, 13.756], [-1.063, 4.416, 14.689], [-5.901, 4.428, 14.733], [1.324, 4.445, 14.74], [-3.482, 4.42, 14.741], [-0.285, 0.432, 14.758], [-4.858, 2.576, 15.806], [-2.443, 2.585, 15.82], [2.352, 2.591, 15.845], [-3.255, 6.593, 15.844], [-0.052, 2.585, 15.855], [-6.999, 4.745, 16.894], [-4.588, 4.739, 16.873], [-1.388, 0.74, 16.9], [-2.179, 4.739, 16.874], [0.218, 4.75, 16.877], [-1.949, 6.897, 17.958], [-3.555, 2.886, 17.961], [-4.358, 6.897, 17.978], [-1.155, 2.894, 17.989], [1.255, 2.896, 17.975], [-0.896, 5.041, 19.026], [1.506, 5.047, 19.041], [-3.302, 5.033, 19.025], [-0.101, 1.031, 19.042], [-5.702, 5.036, 19.016], [0.138, 3.191, 20.122], [2.548, 3.183, 20.106], [-2.272, 3.192, 20.136], [-3.066, 7.195, 20.106], [-4.67, 3.181, 20.109]]}}], "notes_on_the_results": {"notes": ["in cells 1, 2, 3 and 4 the two interfaces together are rich in the semiconductor's anions, as the search could choose among a face's endings and add atoms; a real contact with fewer to draw on could have another barrier", "in 3 of its 4 cells the two crystals have mixed, so the interface isn't abrupt: the barrier there is that of the mixed layer found, and not of the contact's own crystal and face, and the interface energy includes the heat of that reaction, as far as this thin cell and short search let it go", "the search could add or remove atoms at the chemical potentials given, as if from a reservoir, and the interface energy includes what that gained; had the two crystals been their only source, with pure elements left over, the same cells would give 1.00 J/m², or less if those elements reacted in turn", "the calculated gap is 0.2 to 0.4 eV narrower than the measured one", "the learned potential has no spin; in r²SCAN the moments were started parallel, and some may have turned over; no other start was tried, though another order may lie lower, and the real crystal may be antiferromagnetic or nonmagnetic"]}, "run_times": ["structure search with the learned potential PET-MAD, 8 runs (114 to 226 atoms): 669 to 1,217 s each on 16 vCPUs (AMD EPYC, Intel Xeon).", "r²SCAN relaxation in our DFT code, 3 runs (182 to 185 atoms): 524 to 1,311 s each on 60 vCPUs (Intel Xeon).", "r²SCAN single point in our DFT code (185 atoms): 30,277 s on 60 vCPUs (Intel Xeon).", "r²SCAN single point in our DFT code, 3 runs (114 to 182 atoms): 339 to 1,200 s each on 60 vCPUs (AMD EPYC, Intel Xeon).", "r²SCAN relaxation in our DFT code (114 atoms): 1,314 s on 16 vCPUs (Intel Xeon).", "r²SCAN relaxation of the bulk contact, strained and unstrained, in our DFT code, 4 runs (1 atoms): 33 to 64 s each on 4 vCPUs (AMD EPYC)."]}